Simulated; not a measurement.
{"formula": "La2CuPdO6", "space_group": "P2_1/c", "property": "phonon spectrum", "method": {"name": "harmonic phonons by finite displacements in r²SCAN", "program": "Our DFT code for the forces and phonopy 4.13 for the dynamical matrices, with our own scripts for the force constants, their interpolation and the sums", "known_error": "In our tests of r²SCAN, 11 of 136 crystals with a measured structure had an imaginary mode, and in 7 crystals whose lowest mode was at 20i to 73i cm⁻¹, VASP's lay within 9 cm⁻¹ of it. Those tests had phonopy's usual interpolation, and not this one, which hasn't been tested against measurement. It's least sure for the softest sound waves, which it can make too stiff or too soft, above all in layers, chains or molecules."}, "notes": ["The force constants are from frozen waves at 8 distinct wavevectors, on a superlattice that is at least 11 Å across.", "The electrons are smeared by 0.15 eV, which weakens any anomaly that comes from the Fermi surface.", "The zone's boundary is listed only where a wave doubles the cell.", "The k-points can move a metal's low modes far: in our tests a denser mesh raised one by half in one metal, and made a large imaginary one real in another.", "The spectrum is that of this magnetic state, and weak moments that the real metal lacks could hide an instability.", "A negative frequency is an imaginary one.", "Wavevectors q are in the reciprocal axes of the conventional cell.", "The remaining notes are on the crystal's structure and ground state.", "Without a U, r²SCAN can turn an insulating oxide or halide with moments into a metal.", "r²SCAN can give a metal moments that are too large, or that the real one lacks, and can choose the wrong order."], "caution": "Some of these results are doubtful; see the notes after them.", "structure": {"cell": {"a": 5.588, "b": 5.64, "c": 9.597, "beta": 125.53}, "sites": [["La", "4e", 0.2585, 0.0439, 0.7497], ["Cu", "2a", 0, 0, 0], ["Pd", "2d", 0.5, 0, 0.5], ["O", "4e", 0.1659, 0.0172, 0.2475], ["O", "4e", 0.2549, 0.7118, 0.0431], ["O", "4e", 0.3316, 0.212, 0.0429]], "relaxed_in": "r²SCAN", "starting_structure": "a calculated one from the Alexandria database"}, "values": {"has_imaginary_modes": true, "most_imaginary_frequency_cm-1": -75, "most_imaginary_at": "q = (0, 1/2, 0)", "highest_frequency_cm-1": 556, "optical_frequencies_at_gamma_cm-1": [79, 83, 93, 120, 123, 135, 139, 145, 145, 148, 149, 150, 153, 154, 167, 183, 193, 194, 225, 232, 238, 240, 242, 244, 258, 260, 264, 271, 281, 286, 298, 304, 315, 318, 335, 360, 363, 365, 376, 383, 389, 398, 417, 431, 444, 462, 472, 473, 495, 526, 531, 544, 545, 547, 550, 553, 556], "frequencies_at_zone_boundary_cm-1": {"q = (0, 1/2, 0)": [-75, -75, 75, 75, 89, 89, 99, 99, 117, 117, 122, 122, 129, 129, 158, 158, 175, 175, 194, 194, 212, 212, 217, 217, 231, 231, 247, 247, 258, 258, 285, 285, 290, 290, 305, 305, 325, 325, 340, 340, 372, 372, 378, 378, 398, 398, 417, 417, 442, 442, 469, 469, 505, 505, 510, 510, 549, 549, 553, 553], "q = (1/2, 0, 1/2)": [-65, -65, 75, 75, 89, 89, 107, 107, 117, 117, 127, 127, 134, 134, 146, 146, 178, 178, 190, 190, 204, 204, 213, 213, 217, 217, 249, 249, 260, 260, 265, 265, 288, 288, 305, 305, 330, 330, 340, 340, 360, 360, 371, 371, 384, 384, 433, 433, 447, 447, 482, 482, 501, 501, 516, 516, 549, 549, 554, 554], "q = (1/2, 0, 0)": [-64, 43, 49, 80, 84, 90, 91, 106, 108, 112, 116, 120, 136, 146, 148, 165, 181, 185, 189, 195, 196, 199, 205, 206, 218, 222, 237, 238, 253, 256, 258, 277, 282, 297, 311, 312, 312, 319, 331, 337, 363, 369, 371, 375, 379, 389, 411, 413, 437, 446, 456, 471, 500, 500, 514, 515, 531, 532, 545, 546], "q = (0, 1/2, 1/2)": [-55, -55, 63, 63, 76, 76, 96, 96, 112, 112, 123, 123, 142, 142, 162, 162, 186, 186, 196, 196, 199, 199, 213, 213, 228, 228, 241, 241, 250, 250, 279, 279, 295, 295, 306, 306, 331, 331, 348, 348, 368, 368, 368, 368, 396, 396, 421, 421, 421, 421, 441, 441, 504, 504, 510, 510, 530, 530, 545, 545], "q = (0, 0, 1/2)": [57, 57, 59, 59, 107, 107, 111, 111, 128, 128, 137, 137, 141, 141, 148, 148, 173, 173, 187, 187, 207, 207, 216, 216, 239, 239, 245, 245, 256, 256, 278, 278, 289, 289, 309, 309, 329, 329, 365, 365, 368, 368, 391, 391, 416, 416, 424, 424, 451, 451, 467, 467, 528, 528, 532, 532, 543, 543, 545, 545], "q = (1/2, 1/2, 1/2)": [62, 62, 77, 77, 92, 92, 113, 113, 116, 116, 132, 132, 146, 146, 155, 155, 186, 186, 196, 196, 215, 215, 228, 228, 230, 230, 250, 250, 270, 270, 289, 289, 304, 304, 312, 312, 334, 334, 347, 347, 372, 372, 388, 388, 431, 431, 439, 439, 476, 476, 495, 495, 533, 533, 546, 546, 547, 547, 554, 554], "q = (1/2, 1/2, 0)": [69, 69, 74, 74, 88, 88, 93, 93, 114, 114, 121, 121, 158, 158, 165, 165, 188, 188, 201, 201, 204, 204, 225, 225, 229, 229, 234, 234, 269, 269, 288, 288, 298, 298, 313, 313, 334, 334, 342, 342, 372, 372, 381, 381, 424, 424, 437, 437, 457, 457, 486, 486, 528, 528, 535, 535, 539, 539, 547, 547]}, "dispersion_cm-1": {"(ζ, 0, 0)": {"ζ = 0": [0, 0, 0, 79, 83, 93, 120, 123, 135, 139, 145, 145, 148, 149, 150, 153, 154, 167, 183, 193, 194, 225, 232, 238, 240, 242, 244, 258, 260, 264, 271, 281, 286, 298, 304, 315, 318, 335, 360, 363, 365, 376, 383, 389, 398, 417, 431, 444, 462, 472, 473, 495, 526, 531, 544, 545, 547, 550, 553, 556], "ζ = 1/4*": [-21, 41, 78, 85, 91, 93, 111, 111, 122, 124, 130, 136, 139, 147, 152, 154, 162, 179, 189, 189, 201, 209, 215, 225, 232, 233, 242, 251, 254, 260, 263, 281, 298, 298, 304, 307, 312, 330, 355, 361, 363, 371, 377, 381, 405, 409, 417, 430, 436, 448, 455, 473, 517, 519, 527, 529, 543, 544, 546, 548], "ζ = 1/2": [-64, 43, 49, 80, 84, 90, 91, 106, 108, 112, 116, 120, 136, 146, 148, 165, 181, 185, 189, 195, 196, 199, 205, 206, 218, 222, 237, 238, 253, 256, 258, 277, 282, 297, 311, 312, 312, 319, 331, 337, 363, 369, 371, 375, 379, 389, 411, 413, 437, 446, 456, 471, 500, 500, 514, 515, 531, 532, 545, 546]}, "(0, ζ, 0)": {"ζ = 0": [0, 0, 0, 79, 83, 93, 120, 123, 135, 139, 145, 145, 148, 149, 150, 153, 154, 167, 183, 193, 194, 225, 232, 238, 240, 242, 244, 258, 260, 264, 271, 281, 286, 298, 304, 315, 318, 335, 360, 363, 365, 376, 383, 389, 398, 417, 431, 444, 462, 472, 473, 495, 526, 531, 544, 545, 547, 550, 553, 556], "ζ = 1/4*": [-30, 43, 58, 77, 87, 99, 109, 110, 122, 130, 131, 133, 135, 142, 151, 157, 171, 172, 192, 198, 201, 215, 219, 232, 234, 235, 254, 259, 261, 269, 275, 280, 284, 292, 297, 314, 330, 340, 350, 361, 368, 373, 377, 388, 394, 407, 417, 422, 444, 451, 466, 480, 517, 518, 527, 530, 550, 550, 552, 554], "ζ = 11/24*": [-76, -65, 72, 78, 85, 92, 98, 100, 115, 118, 121, 124, 129, 130, 158, 158, 171, 179, 193, 196, 210, 213, 215, 220, 230, 231, 248, 249, 257, 258, 284, 285, 289, 292, 303, 308, 325, 326, 339, 343, 370, 374, 378, 379, 398, 398, 412, 421, 442, 442, 468, 470, 505, 505, 511, 511, 548, 549, 553, 553], "ζ = 1/2": [-75, -75, 75, 75, 89, 89, 99, 99, 117, 117, 122, 122, 129, 129, 158, 158, 175, 175, 194, 194, 212, 212, 217, 217, 231, 231, 247, 247, 258, 258, 285, 285, 290, 290, 305, 305, 325, 325, 340, 340, 372, 372, 378, 378, 398, 398, 417, 417, 442, 442, 469, 469, 505, 505, 510, 510, 549, 549, 553, 553]}, "(0, 0, ζ)": {"ζ = 0": [0, 0, 0, 79, 83, 93, 120, 123, 135, 139, 145, 145, 148, 149, 150, 153, 154, 167, 183, 193, 194, 225, 232, 238, 240, 242, 244, 258, 260, 264, 271, 281, 286, 298, 304, 315, 318, 335, 360, 363, 365, 376, 383, 389, 398, 417, 431, 444, 462, 472, 473, 495, 526, 531, 544, 545, 547, 550, 553, 556], "ζ = 1/4*": [29, 31, 56, 78, 78, 94, 119, 123, 130, 136, 142, 143, 145, 148, 149, 150, 161, 176, 185, 192, 196, 215, 224, 235, 239, 241, 245, 251, 257, 260, 273, 278, 286, 297, 306, 312, 323, 332, 363, 364, 364, 376, 391, 392, 396, 419, 428, 434, 455, 464, 470, 477, 527, 530, 541, 543, 545, 545, 546, 548], "ζ = 1/2": [57, 57, 59, 59, 107, 107, 111, 111, 128, 128, 137, 137, 141, 141, 148, 148, 173, 173, 187, 187, 207, 207, 216, 216, 239, 239, 245, 245, 256, 256, 278, 278, 289, 289, 309, 309, 329, 329, 365, 365, 368, 368, 391, 391, 416, 416, 424, 424, 451, 451, 467, 467, 528, 528, 532, 532, 543, 543, 545, 545]}}, "density_of_states": {"bin_width_cm-1": 40, "percent_of_modes": [1, 5, 10, 10, 8, 10, 8, 8, 6, 8, 6, 5, 3, 10], "percent_imaginary": 0.4}, "mean_frequency_cm-1": null, "zero_point_energy_meV_per_atom": null, "vibrational_entropy_J_per_K_mol_atoms": null, "isochoric_heat_capacity_J_per_K_mol_atoms": null}, "ground_state": {"method": "r²SCAN", "program": "our DFT code", "energy_above_hull_meV_per_atom": 0, "magnetic_order": "ferromagnetic"}, "notes_on_the_results": {"notes": ["For the interpolation, each force constant is shared among its pair's periodic images, with weights that fall as the seventh power of their distance, and the shares are then adjusted to meet Born and Huang's conditions of rotational invariance and zero stress. That leaves the modes at the superlattice's own wavevectors as they were calculated.", "The imaginary modes weren't calculated again with more k-points, although too few can make one where the bands are steep.", "There are imaginary modes at 4 of the 8 wavevectors that were calculated. The lowest calculated mode is 75i cm⁻¹ at q = (0, 1/2, 0). It has 43% of its kinetic energy on O, 40% on Pd and 14% on La, and moves the atoms mostly along a. O moves furthest. So in r²SCAN the crystal would distort at 0 K, but that functional can invent such a mode in a magnetic metal. In our test it gave a stable ferromagnet (hcp Co) a mode of about 250i cm⁻¹ in two codes, where PBEsol has a real one at 266 cm⁻¹.", "The sums over the modes don't count as values, since they need every mode to be real. With every imaginary mode, which is 0.4% of all, taken as a real one of the same size, the sums over the zone give a mean frequency of 286 cm⁻¹, a zero-point energy of 53.2 meV per atom, and at 298 K an entropy of 23.5 and a heat capacity of 20.8 J/(K·mol of atoms).", "It's calculated as a metal, without LO–TO splitting, so if the real crystal has a gap, the top of each band of modes may be too low.", "The forces are those of its calculated ferromagnetic order at 0 K.", "The dispersion's lines are in the reciprocal axes of the conventional cell, and run from Γ up to the wave that doubles the primitive cell. A point with * is interpolated, which is least sure for the lowest branches, and can make a real mode imaginary, or an imaginary one real. A mode with * that lies below the lowest calculated one may be the interpolation's own error."]}, "run_times": {"this_property": ["Our DFT code, r²SCAN single point, 145 runs (spin-polarised): from 30 s (20 atoms, 192 k-points) to 3.6 min (40 atoms, 96 k-points) on 16 vCPUs, summing to 4.3 h.", "phonopy, phonon spectrum and thermal properties from given force constants (20 atoms): 2 s on 4 vCPUs (Intel Xeon).", "phonopy, phonon spectrum and thermal properties from given force constants (20 atoms): 4 s on 1 vCPU (Intel Xeon).", "phonopy, phonon density of states from given force constants (20 atoms): 1 s on 1 vCPU (Intel Xeon).", "phonopy, phonon dispersion from given force constants (20 atoms): 1 s on 1 vCPU (Intel Xeon).", "Together these used 69 vCPU-hours."]}}